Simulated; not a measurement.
{"step": "Si–H + H′₂ → Si–H′ + HH′", "site": "a dangling bond on Si, backed by two Si and one O", "place": "0.5 Å into the Si from interface 4, the lower (001) face of Si under SiO₂", "stack": "HfO₂/SiO₂ on Si(001)", "series": ["a molecule that takes the H off one passivated site (at H114, a dangling bond on Si, backed by two Si and one O) in a stack of HfO₂/SiO₂ on Si(001), by the molecule", "the step X–H + H′₂ → X–H′ + HH′ (X is the site's own atom), at the dangling bonds in a stack of HfO₂/SiO₂ on Si(001)", "X–H + H′₂ → X–H′ + HH′ (X is the site's own atom), at the dangling bond that H114 leaves in a stack of HfO₂/SiO₂ on Si(001), and in stacks of the same bonding, by the channel's share of Ge"], "model": "The clean cell has 289 atoms and is 10.9 × 10.9 Å in the plane. It repeats 16 Å of Si, 6 Å of amorphous SiO₂, 10 Å of amorphous HfO₂ and 6 Å of amorphous SiO₂, with no vacuum. The cell is a periodic stack of 16 Å of Si(001), at its own r²SCAN lattice in the plane, and 10 Å of amorphous HfO₂, of about 9.5 g/cm³, with 6 Å of amorphous SiO₂ between them on each side. The channel's two faces have 24 Si–O and 4 Si–H bonds, and 2 Si–Si between their own atoms. The film has just enough oxygen to close every shell. The learned potentials NEP89 and PET-MAD melted the film and cooled it over about 160 ps, with restraints that kept the faces' chosen bonds, the layers and a small dipole, and kept it from crystallising. It was chosen from several such quenches for a clean gap and a weak field in the channel, in r²SCAN. r²SCAN made and undid 24 defects in it, to let it settle, and relaxed its atoms and its period. A real interface has many local structures, and this is only one model.", "method": "Plane-wave PAW DFT in our DFT code, with waves that fade out about a cutoff of 510 eV and end at 561, the one k-point (¼, ¼, ¼) and 0.01 eV of Gaussian smearing. A model of springs sketched routes for this step, with its possible partners and the sides from which they meet. A learned potential followed those, and proposed 2 routes. The meta-GGA r²SCAN took a single point at each one's top, and relaxed the ends of each, with all atoms free in a fixed lattice. It ran a climbing-image nudged elastic band of five inner images on 1 of them. The screened hybrid HSE06 then relaxed that route's ends and band again. The values in the double range-separated hybrid HISS are single points on HSE06's structures. The values in r²SCAN+rVV10 and the GGA RPBE are single points on r²SCAN's structures. The periodic images of each stage's fitted dipole are removed by this study's own model of layered dielectrics. Every functional's start, top and end were solved with a search for lower electronic states. This is one step at one site of one model, and another mechanism can be lower. The energies have no vibrations, tunnelling or temperature.", "known_errors": "Against 10 measured activation energies of H₂'s reaction with dangling bonds and of the H's loss, with zero-point terms, HSE06 was 0.35 eV off on average (16% of their size). That missed our marks, but beat predicting no change between like cases. The others' mean misses were: HISS 0.36 eV (17%), r²SCAN 0.39 eV (18%). At the Si and Ge of a channel, its barriers counted from H₂ in the gas were on average 0.33 eV too low (21%), and its energies to free an H atom 0.48 eV too high (18%). Some of the measured barriers count from H₂ dissolved in the oxide, which could move that first error by 0.1 eV (6%) either way. Those are all in Si, SiGe, SiC or SiO₂, and no other material's, passivant's or step's energy was checked. In 162 cases drawn at random, a wider search from another seed found a top over 0.1 eV lower in r²SCAN for 11, by up to 1.05 eV (65% of its barrier). In 124 cases, VASP's r²SCAN barrier on the same structures differed by 0.01 eV on average (0.9%).", "notes": ["In r²SCAN another route's start, with the reactants placed otherwise, lies 0.68 eV under this one's, so the barrier from there is that much higher."], "conventions": "The reaction energy is the end's less the start's. Each is this route's own local minimum, with the reactants or the products side by side, and their lowest form can lie well under it. Atoms keep their numbers in the clean stack, but for added ones and the site's own H, which follow those, and z runs across the layers. Each near atom is given in one periodic image, so a bond may cross the cell's edge. An IAO charge is an atom's charge in our DFT code's intrinsic atomic orbitals.", "bonds_in_HSE06": {"broken": ["Si4–H290", "H291–H292"], "formed": ["Si4–H291", "Hf266–H290", "H290–H292"]}, "barrier_eV": {"HSE06": 1.66, "HISS": 1.81, "r²SCAN": 1.61, "r²SCAN+rVV10": 1.6, "RPBE": 1.55}, "reverse_barrier_eV": {"HSE06": 2.28, "HISS": 2.45, "r²SCAN": 2.29, "r²SCAN+rVV10": 2.3, "RPBE": 2.26}, "reaction_energy_eV": {"HSE06": -0.62, "HISS": -0.64, "r²SCAN": -0.69, "r²SCAN+rVV10": -0.69, "RPBE": -0.72}, "eV over the neutral passivated site alone and H₂ in the gas": {"start": {"HSE06": 0.52, "HISS": 0.49, "r²SCAN": 0.51, "r²SCAN+rVV10": 0.42, "RPBE": 0.81}, "top": {"HSE06": 2.18, "HISS": 2.3, "r²SCAN": 2.12, "r²SCAN+rVV10": 2.02, "RPBE": 2.36}, "end": {"HSE06": -0.11, "HISS": -0.14, "r²SCAN": -0.17, "r²SCAN+rVV10": -0.27, "RPBE": 0.09}}, "agreement_of_the_functionals": {"spread_of_the_barrier": "0.26 eV, or 16% of HSE06's barrier", "all_give_the_reaction_energy_one_sign": true}, "paths": {"HSE06": {"distance_along_it_angstrom": [0.0, 1.5, 2.68, 3.74, 4.64, 5.19, 6.09], "uncorrected_energy_eV": [0.0, 1.66, 0.46, -0.14, -0.44, -0.53, -0.62], "lengths_angstrom": {"Si4–H290": [1.49, 1.72, 2.58, 2.97, 3.12, 3.28, 3.65], "Si4–H291": [2.32, 1.67, 1.5, 1.48, 1.48, 1.48, 1.49], "Hf266–H290": [4.57, 4.36, 3.79, 3.23, 2.91, 2.68, 2.48], "H290–H292": [1.99, 0.97, 0.75, 0.74, 0.75, 0.75, 0.75], "H291–H292": [0.75, 1.19, 1.75, 1.89, 2.27, 2.36, 2.98]}}, "r²SCAN": {"distance_along_it_angstrom": [0.0, 0.85, 1.74, 3.1, 4.45, 5.26, 6.31], "uncorrected_energy_eV": [0.0, 0.21, 1.61, 0.26, -0.37, -0.58, -0.68], "lengths_angstrom": {"Si4–H290": [1.49, 1.49, 1.72, 2.66, 3.08, 3.27, 3.68], "Si4–H291": [2.34, 2.14, 1.66, 1.5, 1.48, 1.48, 1.49], "Hf266–H290": [4.54, 4.31, 4.33, 3.66, 2.99, 2.7, 2.47], "H290–H292": [2.0, 1.74, 0.97, 0.75, 0.74, 0.75, 0.75], "H291–H292": [0.75, 0.75, 1.18, 1.81, 2.07, 2.49, 3.02]}}}, "hydrogen's_vibrations_in_r²SCAN": {"moving_atoms_with_all_others_held": ["H290", "H291", "H292"], "harmonic_modes_per_cm": {"start": [230, 346, 442, 594, 615, 677, 923, 2138, 4262], "top": ["1189i", 287, 620, 643, 1126, 1146, 1565, 1896, 2076], "end": [247, 273, 332, 423, 647, 744, 761, 2141, 4250]}, "zero_point_energy_to_add_eV": {"barrier": {"H": -0.054, "D": -0.038}, "reverse_barrier": {"H": -0.028, "D": -0.02}, "reaction_energy": {"H": -0.025, "D": -0.018}}}, "rates": {"about": "Estimates as (kT/h) exp(−barrier/kT), with any zero-point term above, and with no entropy or tunnelling. They are for atoms that already lie as at that end, so the supply of a reactant isn't in them. A barrier under 0.15 eV has none, nor has a path with no top between its ends, or an end that is held or that lies over a dip. The isotope ratio is from the harmonic partition functions of the modes above. An error of 0.1 eV is a factor of 18 at 125 °C, and of 6 at 400 °C.", "forward at 125 °C": {"log10_per_second": {"HSE06": -7.4, "HISS": -9.3, "r²SCAN": -6.8, "r²SCAN+rVV10": -6.7, "RPBE": -6.0}, "spread_in_decades": 3.3, "rate_over_that_with_D_for_every_moving_H": 2.5}, "forward at 400 °C": {"log10_per_second": {"HSE06": 1.1, "HISS": 0.0, "r²SCAN": 1.5, "r²SCAN+rVV10": 1.6, "RPBE": 1.9}, "spread_in_decades": 1.9, "rate_over_that_with_D_for_every_moving_H": 2.2}, "reverse at 125 °C": {"log10_per_second": {"HSE06": -15.6, "HISS": -17.7, "r²SCAN": -15.7, "r²SCAN+rVV10": -15.8, "RPBE": -15.3}, "spread_in_decades": 2.4, "rate_over_that_with_D_for_every_moving_H": 2.2}, "reverse at 400 °C": {"log10_per_second": {"HSE06": -3.7, "HISS": -5.0, "r²SCAN": -3.8, "r²SCAN+rVV10": -3.9, "RPBE": -3.6}, "spread_in_decades": 1.4, "rate_over_that_with_D_for_every_moving_H": 2.1}}, "electrons_in_HSE06": {"gap of Si, eV": 1.13, "start": {"iao_charges": {"H290": -0.12, "H291": -0.02, "H292": 0.06, "Si4": 0.69}}, "top": {"iao_charges": {"H290": -0.06, "H291": -0.2, "H292": 0.15, "Si4": 0.73}}, "end": {"iao_charges": {"H290": 0.03, "H291": -0.12, "H292": 0.03, "Si4": 0.7}}}, "ends_in_HSE06": {"start": [{"atom": "H290", "bonds_angstrom": {"Si4": 1.486}}, {"atom": "H291", "bonds_angstrom": {"H292": 0.752}}, {"atom": "H292", "bonds_angstrom": {"H291": 0.752}}, {"atom": "Si4", "bonds_angstrom": {"H290": 1.486, "O110": 1.628, "Si10": 2.351, "Si15": 2.361}, "bond_angles_degrees": [103.3, 104.6, 105.1, 112.3, 114.1, 115.9]}], "end": [{"atom": "H290", "bonds_angstrom": {"H292": 0.754, "Hf266": 2.477}, "bond_angles_degrees": [86.7]}, {"atom": "H291", "bonds_angstrom": {"Si4": 1.487}}, {"atom": "H292", "bonds_angstrom": {"H290": 0.754}}, {"atom": "Si4", "bonds_angstrom": {"H291": 1.487, "O110": 1.636, "Si10": 2.335, "Si15": 2.345}, "bond_angles_degrees": [104.3, 104.4, 108.5, 111.4, 113.2, 114.3]}]}, "near_atoms_in_HSE06_angstrom": {"start": {"H292": [0.71, 0.65, 0.81], "H290": [-0.46, -0.46, -0.36], "H291": [0.54, 0.71, 1.54], "Si4": [-1.0, -0.92, 0.95], "O115": [2.12, 1.87, -0.32], "O110": [-2.12, -2.04, 0.57], "O152": [0.11, 2.6, -1.83], "Si15": [0.57, -2.07, 2.29], "Si10": [-2.22, 0.68, 2.17], "Si185": [1.73, 2.3, -1.81], "Si5": [2.52, 2.49, 1.16], "O199": [2.18, 1.11, -2.81], "O108": [3.25, -2.11, 0.78], "O109": [-2.16, 3.35, 0.73], "Si13": [0.65, 3.44, 2.24], "Si18": [-0.78, 2.02, 3.54], "Si14": [3.45, 0.67, 2.29], "Si23": [1.98, -0.68, 3.6], "O155": [-2.68, -2.27, -2.53], "Si3": [-3.11, -3.26, 0.97], "Si29": [0.58, 0.66, 4.94], "Si19": [-3.52, -0.73, 3.56], "Si20": [-0.71, -3.45, 3.69], "O192": [0.41, -2.27, -4.6], "Si211": [2.31, 1.28, -4.44], "Hf266": [-2.05, -1.91, -4.39], "O134": [1.37, 0.09, -5.03], "O267": [-1.86, 2.14, -4.49], "O187": [-2.9, -0.02, -4.66], "Si224": [-3.37, 1.5, -4.37], "Si166": [1.61, -1.45, -5.42], "O219": [-1.69, -1.37, -6.46]}, "top, those over 0.1 Å from the start": {"H292": [0.0, 0.0, 0.0], "H290": [-0.55, -0.58, -0.54], "H291": [0.31, 0.38, 1.08], "Si4": [-0.87, -0.8, 1.13], "O110": [-1.98, -1.94, 0.66], "Si3": [-3.01, -3.17, 0.97]}, "end, those over 0.1 Å from the start": {"H292": [-0.49, -0.27, -3.16], "H290": [-0.94, -0.53, -2.62], "H291": [-0.28, -0.28, -0.19], "Si4": [-0.93, -0.86, 1.01], "O115": [2.04, 1.81, -0.3], "O110": [-2.02, -1.99, 0.53], "Si3": [-3.03, -3.19, 0.95]}}, "run_times": ["r²SCAN relaxation in our DFT code (289 atoms): 156 s on 16 vCPUs (AMD EPYC).", "r²SCAN single point with a search for lower states in our DFT code, 4 runs (289 to 291 atoms): 184 to 247 s each on 32 vCPUs (AMD EPYC).", "sketches of the reaction's routes from a model of springs: 3 s on 2 vCPUs (AMD EPYC).", "searches for saddles and their ends with a learned potential, and not DFT (291 atoms): 63 s on one shared H100.", "r²SCAN single point in our DFT code, 2 runs (291 atoms): 66 to 69 s each on 16 vCPUs (AMD EPYC).", "r²SCAN relaxation of a reaction's end in our DFT code, 4 runs (291 atoms): 139 to 225 s each on 16 vCPUs (AMD EPYC).", "r²SCAN elastic band in our DFT code (291 atoms): 1,052 s on 32 vCPUs (AMD EPYC).", "HSE06 relaxation in our DFT code (289 atoms): 481 s on 32 vCPUs (AMD EPYC).", "HSE06 single point with a search for lower states in our DFT code, 2 runs (289 to 291 atoms): 73 to 74 s each on one H100.", "HSE06 relaxation of a reaction's end in our DFT code, 2 runs (291 atoms): 326 to 329 s each on 32 vCPUs (AMD EPYC).", "HSE06 elastic band in our DFT code (291 atoms): 224 s on one H200.", "HSE06 single point with a search for lower states in our DFT code, 2 runs (291 atoms): 76 to 80 s each on one H200.", "HISS single point with a search for lower states in our DFT code, 4 runs (289 to 291 atoms): 95 to 102 s each on one H200.", "RPBE single point with a search for lower states in our DFT code, 4 runs (289 to 291 atoms): 85 to 114 s each on 32 vCPUs (AMD EPYC).", "r²SCAN+rVV10 single point with a search for lower states in our DFT code, 4 runs (289 to 291 atoms): 104 to 111 s each on 32 vCPUs (AMD EPYC).", "r²SCAN displacements of hydrogen in our DFT code, 3 runs (291 atoms): 616 to 674 s each on 16 vCPUs (AMD EPYC)."]}